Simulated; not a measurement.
{"formula": "Sr2CaWO6", "space_group": "P2_1/c", "property": "the gap in a hybrid that is tuned to an exact condition in this crystal", "method": {"name": "an optimally tuned hybrid, starting from the crystal as relaxed in r²SCAN", "program": "Our DFT code; Quantum ESPRESSO 7.5 and the patched development version 8.0dev_s227 for the tuning; Wannier90 4.0.3", "run_in": "an optimally tuned hybrid with spin–orbit coupling", "in_general": "It is a PBE-based variant of Wing et al.'s hybrid (arXiv:2012.03278). Exact exchange has a share 1/ε∞ at long range. At short range it is tuned until removing an electron from a valence Wannier function costs its level's depth. Elements beyond Ni bring spin–orbit coupling. On 16 simple solids' measured cells, ours missed measured gaps by 0.13 eV on average, 0.4 at worst, allowing for omitted zero-point motion. Quantum ESPRESSO gives the energies, Wannier90 the function, pydefect the images' term and our DFT code the bands. Our own scripts find the share and the function's level and spread, and take spin–orbit coupling and off-mesh edges from a simpler hybrid.", "caveats": ["With r²SCAN's permittivity in place of a hybrid's, this version's gaps lay 0.1 eV under the published method's on average in 16 solids, and 0.3 eV under at most."]}, "notes": ["The crystal as relaxed in r²SCAN was calculated, with no atom moved, in a hybrid based on PBE whose share of exact exchange changes smoothly with the distance between electrons, from one value to another, and is half-way at 1.3 Å. That distance, set by a range parameter of 0.2 per bohr, is held fixed. Quantum ESPRESSO and Wannier90 tuned the share, and our DFT code gave the bands.", "The share at short range was tuned on a Wannier function of the topmost isolated valence bands (18 per formula unit), the one whose mean level was highest in a first trial. Its centre is at O, and its spread is 1.26 Å².", "None of the solids behind this hybrid's stated error has an element beyond Ba, so its error here may be larger."], "structure": {"cell": {"a": 5.759, "b": 5.876, "c": 10.026, "beta": 125.22}, "sites": [["Sr", "4e", 0.2391, 0.0426, 0.7485], ["Ca", "2a", 0, 0, 0], ["W", "2d", 0.5, 0, 0.5], ["O", "4e", 0.1918, 0.1874, 0.4602], ["O", "4e", 0.2691, 0.7325, 0.4524], ["O", "4e", 0.3557, 0.0271, 0.2733]], "relaxed_in": "r²SCAN", "starting_structure": "a measured one from the Crystallography Open Database"}, "values": {"band_gap_by_the_optimally_tuned_hybrid_in_eV": 5.33, "excess_of_the_least_direct_gap_over_the_band_gap_by_the_optimally_tuned_hybrid_in_eV": 0.05, "tuned_share_of_exact_exchange_at_short_range_in_%": 24, "spread_of_the_Wannier_function_that_it's_tuned_on_in_Å²": 1.26}, "notes_on_the_results": {"notes": ["At long range the share is 25.1%, the inverse of the electronic permittivity, which by perturbation theory in r²SCAN is 3.98, the mean of the principal values 3.94, 3.99 and 4.01.", "In exact theory, taking an electron out of the highest filled level costs just that level's depth. A solid's bands are too spread out to show whether a hybrid obeys this, so it is asked of the function. In a cell of 40 atoms, with 0.63 eV added for the hole's periodic images, taking the electron out cost 0.04 eV more than the depth at a share of 23%, and 0.23 eV less than the depth at a share of 30%. A straight line through those gives the tuned share, 24.0%. An error of a tenth in the images' term would move that by 1.6 points.", "Band gap in the tuned hybrid, with spin–orbit coupling: 5.33 eV, indirect, from a point near k = (0.37, 0, −0.64) to Γ. The least direct gap is 5.38 eV, at Γ. Without the coupling the band gap is 5.37 eV. The change that the coupling makes was found on a coarser k-mesh. Here k is in the reciprocal axes of the conventional cell."]}, "run_times": {"this_calculation": ["Our DFT code, r²SCAN DFPT permittivity and Born charges with their ground state (20 atoms, 36 k-points, further k-points of its own for the field's response): 23 s on 16 vCPUs (AMD EPYC).", "pydefect, image-charge correction: 3 s on 4 vCPUs (AMD EPYC).", "Our DFT code, PBE-based global hybrid single point with band energies, 2 runs (20 atoms): 2.5 min (18 k-points, bands at 10 k-points) and 3.6 min (24 k-points, bands at 8 k-points) on 16 vCPUs (Intel Xeon).", "Our DFT code, range-separated hybrid single point, 2 runs (20 atoms): 52 s (18 k-points) and 76 s (24 k-points) on 16 vCPUs (Intel Xeon).", "Our DFT code, r²SCAN+SOC single point with band energies (20 atoms, 24 k-points, with a search for the band edges over many further k-points): 23 s on 16 vCPUs (AMD EPYC).", "Our DFT code, PBE-based global hybrid+SOC single point with band energies (20 atoms, 18 k-points, bands at 2 k-points): 3.6 min on 32 vCPUs (Intel Xeon)."]}}